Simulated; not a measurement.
{"formula": "C9H8O4S", "space_group": "P-1", "property": "effective masses", "method": {"name": "r²SCAN+rVV10 without spin–orbit coupling or phonons, as the bare bands' conductivity masses, averaged over each edge's carriers at 300 K", "program": "The DFT code and BoltzTraP2 26.3.1", "known_error": "We have no test on crystals of molecules or on bands as narrow as its electrons', whose masses depend strongly on the functional, and whose real carriers often hop as small polarons."}, "notes": ["A carrier's mass is the harmonic mean over directions.", "The distance to the next band is the least at one k-point, among the states within 0.1 eV of the edge.", "Values are capped at 50 mₑ. A heavier mass is only rough, and the interpolation's noise can make it far too light.", "Coordinates of k are in the reciprocal axes of the conventional cell.", "The remaining notes are on the crystal's structure and ground state.", "In a crystal of molecules, the gap in r²SCAN+rVV10 was typically 35 to 45% narrower than by G₀W₀ in our tests."], "structure": {"cell": {"a": 4.93, "b": 9.193, "c": 10.487, "alpha": 69.69, "beta": 80.23, "gamma": 78.25}, "sites": [["C", "2i", 0.0872, 0.4215, 0.276], ["C", "2i", 0.0892, 0.2974, 0.7901], ["C", "2i", 0.0874, 0.7147, 0.2957], ["C", "2i", 0.0865, 0.4475, 0.8001], ["C", "2i", 0.2469, 0.9794, 0.8264], ["C", "2i", 0.2593, 0.4361, 0.3607], ["C", "2i", 0.2587, 0.584, 0.369], ["C", "2i", 0.2612, 0.4692, 0.8898], ["C", "2i", 0.3555, 0.9956, 0.6797], ["H", "2i", 0.0314, 0.9586, 0.8485], ["H", "2i", 0.0823, 0.3081, 0.2672], ["H", "2i", 0.102, 0.8265, 0.3043], ["H", "2i", 0.3718, 0.8754, 0.8904], ["H", "2i", 0.3023, 0.9407, 0.5266], ["H", "2i", 0.3931, 0.3339, 0.4188], ["H", "2i", 0.3944, 0.6006, 0.4322], ["H", "2i", 0.3697, 0.6166, 0.9539], ["O", "2i", 0.2136, 0.933, 0.6228], ["O", "2i", 0.2356, 0.6136, 0.8922], ["O", "2i", 0.4204, 0.3594, 0.9597], ["O", "2i", 0.4394, 0.9419, 0.3789], ["S", "2i", 0.307, 0.1321, 0.884]], "relaxed_in": "r²SCAN+rVV10", "starting_structure": "a measured one from the Crystallography Open Database"}, "values": {"electron_mass_mₑ": 3.4, "electron_masses_by_direction_mₑ": {"along a": 1.3, "at 10° from c": 8.6, "normal to the ac plane": "over 50"}, "electron_density_of_states_mass_mₑ": 5.8, "effective_density_of_conduction_states_at_300_K_per_cm3": 3.5e+20, "conduction_bottom_at": "zone-boundary point k = (0.5, 0, 0.5)", "distance_to_the_next_conduction_band_eV": 0.07, "hole_mass_mₑ": 2.7, "hole_masses_by_direction_mₑ": {"at 26° from [1−11]": 1.3, "at 17° from [11−1]": 3.6, "at 8° from [1−1−1]": "over 50"}, "hole_density_of_states_mass_mₑ": 4.0, "effective_density_of_valence_states_at_300_K_per_cm3": 2e+20, "valence_top_at": "zone-boundary point k = (0.5, 0, 0.5)", "distance_to_the_next_valence_band_eV": 0.07}, "ground_state": {"method": "r²SCAN+rVV10", "program": "dft", "energy_above_hull_meV_per_atom": 179, "magnetic_order": "none"}, "notes_on_the_results": {"notes": ["Electrons, whose edge lies at the zone-boundary point k = (0.5, 0, 0.5): 1.33 mₑ along a, 8.58 at 10° from c and 250 normal to the ac plane, with a harmonic mean of 3.44. Their density-of-states mass, with all bands and valleys, is 5.79 mₑ. At the edge's own wavevector, the next band lies 0.22 eV higher. Among the states within 0.1 eV of the edge, that vertical distance falls to about 0.07 eV.", "Holes, whose edge lies at the zone-boundary point k = (0.5, 0, 0.5): 1.26 mₑ at 26° from [1−11], 3.56 at 17° from [11−1] and 60 at 8° from [1−1−1], with a harmonic mean of 2.75. Their density-of-states mass, with all bands and valleys, is 4.00 mₑ. At the edge's own wavevector, the next band lies 0.27 eV lower. Among the states within 0.1 eV of the edge, that vertical distance falls to about 0.07 eV.", "The remaining notes are on the crystal's structure and ground state.", "Its volume ends 7% smaller than in the measured structure from which it began. The calculation leaves out thermal and zero-point expansion."]}, "run_times": {"this_property": ["r²SCAN+rVV10 single point with band energies, 6 runs (44 atoms, 24 k-points): from 6 s (bands at 1 k-point) to 28 s (bands at 320 k-points) on 16 vCPUs (AMD EPYC), summing to 2.0 min.", "BoltzTraP2, band interpolation and Boltzmann transport (44 atoms, 4 bands, 599 irreducible k-points): 6 s on 4 vCPUs (AMD EPYC).", "Together these used 33 vCPU-minutes."]}}